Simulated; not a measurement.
{"formula": "Nd2Fe12P7", "space_group": "P-6", "property": "relaxed structure and formation energy", "method": {"name": "r²SCAN", "program": "our DFT code", "known_error": "On magnetic metals in our tests, it missed measured formation enthalpies by 0.08 eV per atom and volumes by 2% on average. Its competing phases and elements may have used any of our builds. Put on one zero, their energies agreed within 0.13 meV per atom in nine of ten, but about one magnetic run in fifty ended in another state."}, "notes": ["A learned potential took the relaxation's first steps, and DFT finished it. No distortion of lower symmetry was looked for, except any that an order of spins or orbitals brings, so the crystal may be unstable against one.", "The hull is built from a list of measured and predicted phases of these elements, in the same method. Most of those were relaxed by a learned potential and then loosely by DFT, which in a few left the potential's cell as it was.", "The states at the Fermi level are averaged over about 0.1 eV.", "A label such as Nd1 counts that element's sites, in the structure's order.", "Our list of phases has no other structure of this formula, so none was compared.", "Nd is calculated as trivalent, with its 4f electrons held in the core, so their moment and levels are left out. Its PAW file is pslibrary's, regenerated with an added f projector that was set by agreement with VASP.", "Holding 4f in the core leaves false steps in formation energy from one lanthanide to the next. The energy above the hull mostly cancels these steps. r²SCAN puts the magnetic metals Cr, Fe and Co too low in energy beside many of their compounds, so one that has been made can seem unstable, most of all where that element is among its competing phases. In our tests, the formation energies of CoSb, Co₂P, Zr₂Co, HfCo₂, FeGe, FeSi and Cr₃Si lay about 0.1 to 0.2 eV per atom above measured ones, but those of Pt's alloys with Cr or Fe (CrPt₃, FePt, FePt₃ and Fe₃Pt) lay about as far below. A frozen 4f shell overstates the lanthanides' contraction.", "r²SCAN can give a metal moments that are too large, or that the real one lacks, and can choose the wrong order."], "caution": "Some of these results are doubtful; see the notes after them.", "values": {"formation_energy_eV_per_atom": -0.513, "energy_above_hull_meV_per_atom": 69, "band_gap_eV": 0.0, "states_at_fermi_level_per_eV_per_atom": 0.51, "unenhanced_sommerfeld_coefficient_mJ_per_K2_per_mol_of_atoms": 1.19, "density_g_per_cm3": 7.05, "volume_Å3_per_atom": 13.19, "magnetic_order_without_4f_moments": "antiferromagnetic", "kind_of_order_is_decided_in_this_method": false, "net_moment_without_4f_moments_μB_per_formula_unit": 0.0, "dimensions_of_bonding": 3, "is_polar": false, "nearest_neighbours_Å": {"Fe–P": 2.19, "Nd–P": 2.91}, "neighbours": {"Nd1": "6 P at 2.91 Å, 12 Fe (6 at 3.09, 3 at 3.22 and 3 at 3.25 Å) and 2 Nd at 3.62 Å [NdP₆ trigonal prism]", "Nd2": "6 P at 2.91 Å, 9 Fe (6 at 3.10 and 3 at 3.15 Å) and 2 Nd at 3.62 Å [NdP₆ trigonal prism]", "Fe1": "4 P (2 at 2.37, 1 at 2.38 and 1 at 2.43 Å), 5 Fe (1 at 2.58, 2 at 2.59 and 2 at 2.88 Å) and 3 Nd (2 at 3.10 and 1 at 3.22 Å) [FeP₄ tetrahedron, angles 100 to 113°]", "Fe2": "4 P (1 at 2.19, 1 at 2.25 and 2 at 2.29 Å), 7 Fe at 2.58 to 2.76 Å and 1 Nd at 3.25 Å [FeP₄ tetrahedron, angles 99 to 115°]", "Fe3": "4 P (2 at 2.32, 1 at 2.38 and 1 at 2.42 Å), 5 Fe (2 at 2.59, 2 at 2.70 and 1 at 2.76 Å) and 3 Nd (2 at 3.09 and 1 at 3.15 Å) [FeP₄ tetrahedron, angles 103 to 115°]", "Fe4": "5 P (1 at 2.41 and 4 at 2.53 Å) and 9 Fe at 2.66 to 3.06 Å", "P1": "9 Fe (3 at 2.19 and 6 at 2.53 Å) [PFe₉ tricapped trigonal prism]", "P2": "7 Fe at 2.25 to 2.53 Å and 2 Nd at 2.91 Å", "P3": "7 Fe at 2.29 to 2.42 Å and 2 Nd at 2.91 Å"}, "lowest_mixture_of_other_formulas": [{"formula": "Fe3P", "space_group": "I-4", "share_of_atoms": 0.667, "formation_energy_eV_per_atom": -0.264, "structure_is_from": "the Materials Project"}, {"formula": "NdP", "space_group": "Fm-3m", "share_of_atoms": 0.191, "formation_energy_eV_per_atom": -1.793, "structure_is_from": "the Materials Project"}, {"formula": "FeP", "space_group": "Pnma", "share_of_atoms": 0.143, "formation_energy_eV_per_atom": -0.45, "structure_is_from": "the Materials Project"}], "energy_above_that_mixture_meV_per_atom": 69}, "measured": ["Measured at an unlisted temperature: a = 9.280 Å and c = 3.705 Å (Journal of Jiangsu Institute of Petrochemical Technology 14, 31, 2002; COD 1531293). The relaxed volume is 0.2% larger. In the measured cell, the relaxed fractional coordinates put every atom within 0.12 Å of its measured place.", "Measured: volume 13.16 Å³/atom (diffraction)."], "structure": {"cell": {"a": 9.393, "c": 3.624}, "sites": [["Nd", "1a", 0, 0, 0], ["Nd", "1d", "1/3", "2/3", 0.5], ["Fe", "3j", 0.0919, 0.3791, 0], ["Fe", "3j", 0.3982, 0.2207, 0], ["Fe", "3k", 0.0618, 0.7703, 0.5], ["Fe", "3k", 0.548, 0.1163, 0.5], ["P", "1e", "2/3", "1/3", 0], ["P", "3j", 0.071, 0.621, 0], ["P", "3k", 0.2671, 0.059, 0.5]], "relaxed_in": "r²SCAN", "before_relaxation": {"source": "a measured one from the Crystallography Open Database", "space_group": "P-6", "cell": {"a": 9.28, "c": 3.705}, "sites": [["Nd", "1a", 0, 0, 0], ["Nd", "1d", "1/3", "2/3", 0.5], ["Fe", "3j", 0.0936, 0.3853, 0], ["Fe", "3j", 0.3866, 0.2145, 0], ["Fe", "3k", 0.0579, 0.7676, 0.5], ["Fe", "3k", 0.534, 0.1071, 0.5], ["P", "1e", "2/3", "1/3", 0], ["P", "3j", 0.079, 0.6331, 0], ["P", "3k", 0.2651, 0.051, 0.5]]}}, "notes_on_the_results": {"notes": ["An atom of Fe has a shortest bond of 2.46 Å, against 2.31 in the starting structure. So it may have ended in a higher spin state than the real crystal's, and then the structure, moments and gap aren't the real one's.", "Through its 6 P, each Nd shares faces with 2 Nd, edges with 12 Fe, and corners with 18 Fe. Through their 4 P, Fe1 and Fe3 each share edges with 3 Nd and 5 Fe, and corners with 2 Nd and 14 Fe (Fe–P–Fe 100 to 146°). Through its 4 P, Fe2 shares edges with 1 Nd and 7 Fe, and corners with 4 Nd and 12 Fe (Fe–P–Fe 105 to 146°). Through its 5 P, Fe4 shares edges with 1 Nd and 11 Fe, and corners with 4 Nd and 12 Fe (Fe–P–Fe 115 to 140°).", "The formation energy is relative to double hcp Nd, ferromagnetic bcc Fe and black P (measured enthalpies usually start from red P or else from white P, which lies higher).", "The magnetic order is undecided, since the lowest states are too close to rank with confidence.", "A non-collinear magnetic order, of which none was calculated, is likely to be lower.", "In its magnetic order, a distortion strains the crystal by up to 0.4% and shifts atoms by up to 0.09 Å, which is averaged out in the structure that is given."]}, "run_times": {"relaxation_and_ground_state": ["The learned potential PET-OMat, first guess at the structure, which DFT may not use (21 atoms): 12 s on 4 vCPUs (Intel Xeon).", "Our DFT code, r²SCAN single point (21 atoms, 63 k-points, spin-polarised): 46 s on 4 vCPUs (AMD EPYC).", "Our DFT code, r²SCAN single point, 32 runs: from 10 s (21 atoms, 275 k-points, light settings) to 2.5 min (42 atoms, 252 k-points, spin-polarised) on 16 vCPUs (AMD EPYC), summing to 26 min.", "Our DFT code, r²SCAN relaxation, 10 runs: from 24 s (21 atoms, 160 k-points, 7 steps) to 9.8 min (42 atoms, 84 k-points, spin-polarised, 13 steps) on 16 vCPUs (AMD EPYC), summing to 22 min.", "Our DFT code, r²SCAN single point (21 atoms, 275 k-points, spin-polarised, light settings): 5.1 min on 16 vCPUs (AMD EPYC).", "Our DFT code, r²SCAN single point with band energies (42 atoms, 252 k-points, bands at 128 k-points, spin-polarised): 5.7 min on 16 vCPUs (AMD EPYC).", "Together these used 16 vCPU-hours."]}}